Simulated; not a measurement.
{"formula": "Ce5Y2O13", "space_group": "R3m", "property": "refractive index and optical absorption", "method": {"name": "r²SCAN by independent particles, moved to HSE06's gap, without excitons, local fields, phonons or spin–orbit coupling", "program": "dft", "known_error": "In our tests on 54 crystals with direct gaps over 1.2 eV, it missed the refractive index measured below the gap by 3% on average, while Abbe numbers were about a quarter too high, and absorption near the edge was often only half the measured."}, "notes": ["r²SCAN misplaces the f levels of Ce, so the transitions from or to them are unreliable.", "The onsets share the error of HSE06's gap. In our three tests on gaps that end in an empty f level, HSE06 without spin–orbit coupling lay 0 to 1.1 eV above the measured optical gap.", "Coordinates of k are in the reciprocal axes of the conventional cell.", "The remaining notes are on the crystal's structure and ground state.", "The gap in r²SCAN is typically 20 to 30% too narrow, by our tests."], "caution": "Some of these results are doubtful; see the notes after them.", "structure": {"cell": {"a": 3.808, "c": 66.497}, "sites": [["Ce", "3a", 0, 0, 0], ["Ce", "3a", 0, 0, 0.1433], ["Ce", "3a", 0, 0, 0.2857], ["Ce", "3a", 0, 0, 0.4289], ["Ce", "3a", 0, 0, 0.7144], ["Y", "3a", 0, 0, 0.5718], ["Y", "3a", 0, 0, 0.8548], ["O", "3a", 0, 0, 0.0348], ["O", "3a", 0, 0, 0.1066], ["O", "3a", 0, 0, 0.1782], ["O", "3a", 0, 0, 0.2445], ["O", "3a", 0, 0, 0.3204], ["O", "3a", 0, 0, 0.3922], ["O", "3a", 0, 0, 0.4637], ["O", "3a", 0, 0, 0.5401], ["O", "3a", 0, 0, 0.6066], ["O", "3a", 0, 0, 0.6777], ["O", "3a", 0, 0, 0.7493], ["O", "3a", 0, 0, 0.8209], ["O", "3a", 0, 0, 0.9635]], "relaxed_in": "r²SCAN", "starting_structure": "a calculated one from the Materials Project"}, "values": {"refractive_index_at_long_wavelengths": 2.28, "electronic_permittivity": 5.19, "refractive_index_at_589_nm": 2.4, "refractive_index_at_589_nm_by_polarisation": {"across c": 2.4, "along c": 2.39}, "birefringence_at_long_wavelengths": 0.016, "birefringence_at_589_nm": 0.012, "abbe_number": 13, "onset_of_direct_absorption_at_1_per_μm_eV": 3.02, "onset_above_band_gap_eV": 0.31, "onset_of_direct_absorption_at_10_per_μm_eV": 3.69, "direct_absorption_at_589_nm_per_μm": 0, "efficiency_of_an_ideal_solar_cell_0.5_μm_thick_by_direct_absorption_percent": 3.9}, "ground_state": {"method": "r²SCAN", "program": "dft", "energy_above_hull_meV_per_atom": 47, "magnetic_order": "none"}, "notes_on_the_results": {"notes": ["Every transition is moved up by 1.23 eV, which makes the least direct gap 2.80 eV, as in HSE06. The band gap in HSE06 is 2.72 eV, and without phonons nothing is absorbed between the two.", "The transition across r²SCAN's least direct gap, at a point near k = (0.3, 0.28, 0.22), is forbidden or nearly so: its Kane energy 2|p|²/m is under 0.01 eV. No transition at that point up to 3.0 eV higher has a mean Kane energy of 1 eV.", "Some polarisation reaches 1 per μm at 2.99 eV, and at 3.16 eV all of them do, a spread of 0.17 eV. By axis, it is first reached at 3.16 eV across c and 2.99 eV along c. In between, the strongest absorption falls back to 1.2 per μm, at 3.10 eV.", "Up to 10 eV, the mean ε₂, smoothed by 0.1 eV, has a peak of 8.2 at 4.1 eV.", "Sunlight (AM1.5G) offers 3.8 mA/cm² above the band gap of 2.72 eV, of which a film 500 nm thick on a mirror, with no reflection at its front, absorbs 1.8 by direct transitions. With only the radiative loss of a perfect absorber with that gap, a film's efficiency would be 3.9%.", "Spin–orbit coupling, which is left out, narrows the least direct gap by 0.13 eV, and may move the onsets by as much. The Abbe number would be lower, with the edge so near to blue light."]}, "run_times": {"this_property": ["HSE06 single point with band energies (20 atoms, 49 k-points, bands at 7 k-points): 5.2 min on 16 vCPUs (Intel Xeon).", "r²SCAN single point with independent-particle optics (20 atoms, 64 k-points, 210 bands, k·p interpolation between the k-points): 2.6 min on 4 vCPUs (Intel Xeon).", "r²SCAN single point with independent-particle optics (20 atoms, 64 k-points, 1 k-point for the optics, 99 empty bands): 85 s on 4 vCPUs (Intel Xeon).", "Together these used 99 vCPU-minutes."]}}